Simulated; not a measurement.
{"film": "amorphous In–Ga–Zn oxide (In:Ga:Zn = 1:3:2)", "defect": "one added H", "method": "Plane-wave PAW DFT in VASP 6.6.1, with the potentials In_d, Ga_d_GW, Zn, O and H, at 450 eV, in a periodic amorphous cell of about 72 metal atoms, made self-consistent at the one k-point (¼, ¼, ¼). Each run begins with a rough one in PBEsol, which in a charged cell gives a BRMIX warning, as it starts from neutral atoms. Every run is a single point at a structure that r²SCAN relaxed in our DFT code, in a cell that a learned potential had quenched. A defect's structure is a minimum from a search about one site. It needn't be the lowest there, nor its charge the stable one. The cell has one defect for about 100 O, and a uniform background cancels any charge. Its O are matched to the perfect film's by the least movement, which also names any vacant site, and a distance from the defect is from the nearest of that site and its H. r²SCAN and LAK are meta-GGAs, and HSE06 is a screened hybrid. A quadrupole coupling, as NMR sees it, is C_Q = eQV_zz/h, where V_zz is the largest principal value in size of the electric field gradient at the nucleus, with the atoms at rest and no spin. η is that tensor's asymmetry, from 0 to 1, and near 1 the sign of C_Q means little. Q is 2.85783 for ²H, −25.58 for ¹⁷O, 772 for ¹¹⁵In, 107 for ⁷¹Ga and 122 for ⁶⁷Zn, in mb (Pyykkö, Mol. Phys. 116, 1328, 2018), the last good to 8%. The cores are frozen, so their polarisation is left out. The atoms described are any H, any hydroxyl's O, the nearest metal to any H on metal and, where electrons are trapped, the nearby metal or pair of metals whose spheres gain most s electrons in r²SCAN. Beside an H, those must also match the metals that hold the electrons in our DFT code. If that leaves no O or no metal, the most changed one is added, which is that within 4 Å whose 1s level the defect moves most, up or down. In, Ga and Zn count as bonded to O within 2.65, 2.35 and 2.5 Å, and to H within 2.45, 2.2 and 2.25, and H to O within 1.3.", "film's_making": "The film is modelled by 8 cubic, periodic and stoichiometric cells of 168 atoms, with no surface and no hydrogen of their own. A learned potential cooled each from a melt, at 10 K/ps from 1,900 to 700 K, at no pressure. r²SCAN relaxed the cells to zero pressure, though a cube keeps a shear stress of about 1 GPa, and aged them: it put a vacancy (neutral, and +2) or a proton at each O, or a hydride beside each metal atom, relaxed, undid that and relaxed again, and kept any form that was over 0.04 eV lower with no O–O or metal–metal bond. A wider search can still find lower ones. A sputtered or ALD film isn't made so, and its structure may differ.", "known_errors": "Against PySCF's r²SCAN with all electrons in 11 small molecules, the gradients at In, Ga and Zn were on average 10 to 12% too small with the usual potentials, and 2 to 4% with semicore ones, which free the next s and p shells. With either they were about 4% too small at O, and 3% too large at H. In four cells of amorphous InGaZnO₄, semicore potentials raised In's by 10%, Ga's by 9% and Zn's by 4%. No value here is corrected for that. In five defects' cells with the usual potentials, a cutoff of 600 eV or four k-points moved an element's in r²SCAN by under 1% on average. No larger cell was tried, and no second code has repeated a film.", "lab_check": "Against seven measured couplings of Zn, Ga and O in crystalline oxides and hydroxides, r²SCAN's median miss was 20%, which misses our bar of 15%, LAK's 20% and HSE06's 18%. r²SCAN's were 20 to 26% too small at three Ga, 43% at the one Zn, and up to 17% too large at three O. With semicore potentials, which we tried afterwards, its median miss was 18%. We found none at In or H, or in a film.", "series": "Quadrupole couplings: added H atoms in amorphous In–Ga–Zn oxide (In:Ga:Zn = 1:3:2)", "cell": {"name": "cell 7, site 80", "atoms_with_no_defect": "In12 Ga36 Zn24 O96", "side_Å": 12.93, "film's_density_g/cm³": 5.48}, "charge": "−1", "hydrogen_is": "a hydroxyl", "atoms_within_4_Å_of_the_defect_or_described_below,_by_their_numbers_in_this_cell,_xyz_in_Å": "H 168: 0.00 0.00 0.00; O 86: 0.60 0.78 0.09; O 113: -1.31 -1.17 0.31; Ga 23: -0.62 2.29 0.25; In 6: 2.30 0.56 -1.21; In 9: -0.57 -1.42 2.29; O 80: 2.27 -1.63 -0.74; Ga 44: -1.40 -2.57 -0.88; O 100: 0.91 0.41 -2.90; O 125: 1.06 -0.25 2.95; O 144: -0.85 2.33 2.09; Zn 54: 2.62 0.49 2.08; O 137: 0.79 -2.92 1.52; Zn 64: -3.32 -0.91 0.03; Ga 29: -2.40 1.96 -1.53; O 153: -0.56 -2.41 -2.48; Ga 16: 2.46 -2.55 0.88; Ga 35: 0.44 -1.24 -3.49; O 106: 3.61 0.96 0.49; O 97: -2.25 -0.43 3.04; O 158: 0.54 3.78 0.16; O 134: -1.87 1.18 -3.15; O 161: -3.71 0.90 -0.64", "about_this_form": ["A wider search in r²SCAN has since found a lower form at this site and charge.", "Its H is bonded as at charge +1, and metals nearby trap the two further electrons. Except in Ga-rich films with no In, such forms nearly always lie over their site's form at +1 in HSE06, even with the Fermi level at the conduction edge."], "nuclei": [{"nucleus": "²H of atom 168", "is": "a hydroxyl's H", "neighbours_(and_how_many_O_each_metal_has)": "nearest O at 0.988 and 1.78 Å; its O has Ga at 1.95 Å (3 O), In at 2.15 Å (6 O)", "C_Q_MHz": {"r²SCAN": 0.225, "LAK": 0.224, "HSE06": 0.226}, "η": {"r²SCAN": 0.06, "LAK": 0.06, "HSE06": 0.06}}, {"nucleus": "¹⁷O of atom 86", "is": "a hydroxyl's O", "neighbours_(and_how_many_O_each_metal_has)": "Ga at 1.95 Å (3 O), In at 2.15 Å (6 O); H at 0.988 Å", "from_the_defect_Å": 0.99, "in_the_perfect_film": "Ga at 1.82 Å (4 O), Zn at 2.04 Å (4 O), In at 2.07 Å (5 O)", "moved_from_there_Å": 0.46, "in_the_perfect_film_in_r²SCAN": {"C_Q_MHz": 3.9, "η": 0.9}, "C_Q_MHz": {"r²SCAN": 5.79, "LAK": 5.67, "HSE06": 5.94}, "η": {"r²SCAN": 0.75, "LAK": 0.88, "HSE06": 0.72}}, {"nucleus": "⁷¹Ga of atom 29", "is": "a metal with a share of the trapped electrons", "neighbours": "O at 1.87, 1.91 and 1.97 Å; nearest metal Ga at 2.54 Å", "from_the_defect_Å": 3.46, "in_the_perfect_film": "O at 1.81, 1.84, 1.84 and 1.88 Å; nearest metal Zn at 3.08 Å", "moved_from_there_Å": 0.35, "s_electrons_gained_in_r²SCAN": 0.1, "in_the_perfect_film_in_r²SCAN": {"C_Q_MHz": -11.2, "η": 0.65}, "C_Q_MHz": {"r²SCAN": 18.0, "LAK": 18.8, "HSE06": 18.8}, "η": {"r²SCAN": 0.91, "LAK": 1.0, "HSE06": 0.95}}, {"nucleus": "⁷¹Ga of atom 23", "is": "a metal with a share of the trapped electrons", "neighbours": "O at 1.85, 1.89 and 1.95 Å; nearest metal Ga at 2.54 Å", "from_the_defect_Å": 2.38, "in_the_perfect_film": "O at 1.82, 1.82, 1.87 and 1.92 Å; nearest metal Zn at 2.80 Å", "moved_from_there_Å": 0.61, "s_electrons_gained_in_r²SCAN": 0.07, "in_the_perfect_film_in_r²SCAN": {"C_Q_MHz": 20.4, "η": 0.12}, "C_Q_MHz": {"r²SCAN": -19.6, "LAK": -21.2, "HSE06": -20.7}, "η": {"r²SCAN": 0.53, "LAK": 0.51, "HSE06": 0.53}}], "other_atoms_within_4_Å": {"columns": "the atom (and its neighbours), its distance from the defect in Å, C_Q in MHz in the perfect film in r²SCAN, the same here in r²SCAN, LAK and HSE06, and η here in r²SCAN", "rows": ["O 113 (InGaZn) 1.78 4.29 3.02 2.81 3.16 0.98", "In 6 (6 O, was 5 O) 2.66 -223 -121 -119 -125 0.71", "In 9 (5 O) 2.76 211 137 136 145 0.95", "O 80 (In2Ga) 2.90 5.26 5.47 5.01 5.78 0.15", "Ga 44 (4 O) 3.05 14.1 10.7 10.9 11.2 0.45", "O 100 (InGa2) 3.07 5.65 5.47 5.02 5.71 0.28", "O 125 (InGaZn) 3.15 5.99 6.05 5.71 6.24 0.30", "O 144 (GaZn2) 3.24 4.68 4.81 4.49 4.95 0.64", "Zn 54 (4 O) 3.38 21.5 40.5 41.4 40.7 0.60", "O 137 (In2Ga) 3.38 4.71 4.33 3.95 4.60 0.80", "Zn 64 (4 O) 3.45 14.9 17.1 17.4 17.3 0.45", "O 153 (Ga2Zn) 3.51 5.78 5.81 5.49 5.96 0.64", "Ga 16 (4 O) 3.65 17.1 14.5 14.5 14.9 0.09", "Ga 35 (4 O) 3.73 11.2 12.2 12.1 12.6 0.51", "O 106 (In2GaZn) 3.76 -2.77 4.39 -4.21 -4.49 0.99", "O 97 (InGaZn) 3.81 5.30 5.21 4.80 5.42 0.59", "O 158 (InGaZn2, was Ga2Zn) 3.82 5.31 1.96 1.82 2.04 0.81", "O 134 (Ga2Zn) 3.84 5.72 5.72 5.37 5.93 0.07", "O 161 (Ga2Zn) 3.87 5.66 4.93 4.60 5.14 0.38"]}, "run_times": ["r²SCAN ground state, with core levels and field gradients, in VASP, 2 runs (168 to 169 atoms): 728 to 778 s each on 16 vCPUs (AMD EPYC, Intel Xeon).", "LAK ground state, with core levels and field gradients, in VASP (169 atoms): 652 s on 16 vCPUs (Intel Xeon).", "HSE06 ground state, with core levels and field gradients, in VASP (169 atoms): 3,197 s on 16 vCPUs (AMD EPYC)."]}